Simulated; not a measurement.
{"formula": "Ba4Y2Cu7O15", "space_group": "Cmmm", "property": "band gap", "method": {"name": "HSE06, without phonons or spin–orbit coupling", "program": "dft", "known_error": "In our tests HSE06 left no gap in two magnets that are measured to have one of about 1 eV or more."}, "notes": ["The calculation keeps the crystal's symmetry, so it could miss a gap that needs orbitals or charges to order, or atoms to pair.", "The remaining notes are on the crystal's structure and ground state.", "Without a U, r²SCAN can turn an insulating oxide or halide with moments into a metal.", "r²SCAN can give a metal moments that are too large, or that the real one lacks, and can choose the wrong order."], "caution": "Some of these results are doubtful; see the notes after them.", "values": {"band_gap_eV": 0.0, "sizes_of_the_largest_moments_within_atomic_spheres_μB": {"Cu": 0.68}}, "structure": {"cell": {"a": 3.84, "b": 50.341, "c": 3.864}, "sites": [["Ba", "4i", 0, 0.042, 0], ["Ba", "4i", 0, 0.188, 0], ["Y", "4i", 0, 0.1152, 0], ["Cu", "2c", 0.5, 0, 0.5], ["Cu", "4j", 0, 0.27, 0.5], ["Cu", "4j", 0, 0.3518, 0.5], ["Cu", "4j", 0, 0.4182, 0.5], ["O", "2b", 0.5, 0, 0], ["O", "4i", 0, 0.3558, 0], ["O", "4i", 0, 0.4125, 0], ["O", "4j", 0, 0.0869, 0.5], ["O", "4j", 0, 0.1434, 0.5], ["O", "4j", 0, 0.2328, 0.5], ["O", "4j", 0, 0.3061, 0.5], ["O", "4j", 0, 0.4632, 0.5]], "relaxed_in": "r²SCAN", "starting_structure": "a calculated one from the Materials Project"}, "ground_state": {"method": "r²SCAN", "program": "dft", "energy_above_hull_meV_per_atom": 4, "band_gap_eV": 0.0, "magnetic_order": "antiferromagnetic"}, "notes_on_the_results": {"notes": ["HSE06's run for the gap ends with other moments than the ground state's: the net moment per formula unit goes from 0.00 to 0.89 μB and the moment on one Cu goes from 0.02 to 0.48 μB."]}, "run_times": {"this_property": ["HSE06 single point with band energies, with its SCF unconverged, 2 runs (56 atoms, 9 k-points, bands at 3 k-points, spin-polarised): 3.9 to 5.6 min each on 32 vCPUs (AMD EPYC).", "HSE06 single point with band energies, 2 runs (56 atoms, 9 k-points, bands at 3 k-points, spin-polarised): 32 to 37 min each on 32 vCPUs (AMD EPYC).", "PBEsol+U single point, 2 runs (56 atoms, 9 k-points, spin-polarised): 64 to 72 s each on 4 vCPUs (AMD EPYC).", "PBEsol+U search for the lowest filling of the orbitals (56 atoms, 9 k-points, spin-polarised, light settings): 6.6 min on 4 vCPUs (AMD EPYC).", "Together these used 43 vCPU-hours."]}}